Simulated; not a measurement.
{"formula": "MnInO3", "space_group": "P6_3cm", "property": "infrared spectrum", "method": {"name": "r²SCAN+U (U = 1.7 eV on Mn), from the harmonic vibrations at Γ and the Born charges, with those charges from Berry phases, and with the electronic permittivity in HSE06", "program": "dft", "known_error": "In our tests of r²SCAN on 200 measured infrared and Raman lines of 41 crystals, half of the frequencies were within 1.6% and nine in ten within 7%, soft ones worst, but no intensity was compared with a measurement; none of those tests was on a magnet."}, "notes": ["In our tests HSE06's electronic permittivity was 5% below the measured one in MnO, and 7 to 25% below PBEsol+U's in four oxides.", "By symmetry, the optical modes are 15E2, seen in Raman spectra alone; 9A1 + 14E1, seen in both Raman and infrared spectra; and 5A2 + 5B1 + 10B2, seen in neither.", "Only a few kinds of bond are examined in naming a mode's motion, so it may also stretch others.", "The magnetic order has less symmetry than the atoms, and the modes are averaged over its domains, so any splitting that it causes is left out.", "The lines are at their harmonic, transverse frequencies. Stability away from Γ wasn't calculated. Intensities are areas, averaged over directions and for a mole of the formula as it's written. A relative one has the largest as 100, and is null where symmetry forbids the line. Brackets give the direction of the field that is absorbed. Only the main shares of the kinetic energy are given.", "The remaining notes are on the crystal's structure and ground state.", "In our tests on oxides, the gap in r²SCAN with a U missed measured ones by 0.5 eV on average, and was about as often too wide as too narrow.", "r²SCAN+U can choose the wrong magnetic order, or give one to a crystal that really has none."], "values": {"infrared_active_lines": 23, "strongest_line_cm-1": 320, "its_intensity_km_per_mol": 1720, "total_intensity_km_per_mol": 4537, "highest_polar_longitudinal_frequency_cm-1": 739, "lines": [{"frequency_cm-1": 41, "symmetry": "B1", "relative_intensity": null, "raman_active": false, "kinetic_energy": "In 75%, O 25%"}, {"frequency_cm-1": 85, "symmetry": "A2", "relative_intensity": null, "raman_active": false, "kinetic_energy": "In 88%"}, {"frequency_cm-1": 89, "symmetry": "E2", "relative_intensity": null, "raman_active": true, "kinetic_energy": "In 86%"}, {"frequency_cm-1": 105, "symmetry": "B2", "relative_intensity": null, "raman_active": false, "kinetic_energy": "In 83%"}, {"frequency_cm-1": 115, "symmetry": "A1 (∥ c)", "relative_intensity": 1, "raman_active": true, "kinetic_energy": "In 85%"}, {"frequency_cm-1": 135, "symmetry": "E2", "relative_intensity": null, "raman_active": true, "kinetic_energy": "Mn 77%, O 23%"}, {"frequency_cm-1": 150, "symmetry": "E1 (⊥ c)", "relative_intensity": 0, "raman_active": true, "kinetic_energy": "Mn 75%, O 16%"}, {"frequency_cm-1": 151, "symmetry": "E2", "relative_intensity": null, "raman_active": true, "kinetic_energy": "Mn 77%, O 16%"}, {"frequency_cm-1": 162, "symmetry": "E1 (⊥ c)", "relative_intensity": 2, "raman_active": true, "kinetic_energy": "Mn 51%, In 39%"}, {"frequency_cm-1": 176, "symmetry": "B2", "relative_intensity": null, "raman_active": false, "kinetic_energy": "In 85%"}, {"frequency_cm-1": 178, "symmetry": "E2", "relative_intensity": null, "raman_active": true, "kinetic_energy": "In 83%"}, {"frequency_cm-1": 184, "symmetry": "E1 (⊥ c)", "relative_intensity": 0, "raman_active": true, "kinetic_energy": "In 77%, Mn 19%"}, {"frequency_cm-1": 189, "symmetry": "B2", "relative_intensity": null, "raman_active": false, "kinetic_energy": "Mn 47%, O 38%"}, {"frequency_cm-1": 202, "symmetry": "A1 (∥ c)", "relative_intensity": 11, "raman_active": true, "kinetic_energy": "O 45%, In 40%, Mn 15%"}, {"frequency_cm-1": 205, "symmetry": "E1 (⊥ c)", "relative_intensity": 0, "raman_active": true, "kinetic_energy": "In 93%"}, {"frequency_cm-1": 210, "symmetry": "E2", "relative_intensity": null, "raman_active": true, "kinetic_energy": "In 92%"}, {"frequency_cm-1": 219, "symmetry": "B1", "relative_intensity": null, "raman_active": false, "kinetic_energy": "O 75%, In 25%"}, {"frequency_cm-1": 235, "symmetry": "A1 (∥ c)", "relative_intensity": 1, "raman_active": true, "kinetic_energy": "O 76%"}, {"frequency_cm-1": 242, "symmetry": "A2", "relative_intensity": null, "raman_active": false, "kinetic_energy": "O 89%"}, {"frequency_cm-1": 257, "symmetry": "B2", "relative_intensity": null, "raman_active": false, "kinetic_energy": "O 60%, Mn 35%"}, {"frequency_cm-1": 269, "symmetry": "E2", "relative_intensity": null, "raman_active": true, "kinetic_energy": "Mn 47%, O 41%"}, {"frequency_cm-1": 279, "symmetry": "E1 (⊥ c)", "relative_intensity": 3, "raman_active": true, "kinetic_energy": "Mn 53%, O 32%, In 15%"}, {"frequency_cm-1": 284, "symmetry": "A2", "relative_intensity": null, "raman_active": false, "kinetic_energy": "Mn 64%, O 27%"}, {"frequency_cm-1": 293, "symmetry": "A1 (∥ c)", "relative_intensity": 2, "raman_active": true, "kinetic_energy": "Mn 79%, O 16%"}, {"frequency_cm-1": 294, "symmetry": "B1", "relative_intensity": null, "raman_active": false, "kinetic_energy": "Mn 93%"}, {"frequency_cm-1": 302, "symmetry": "B2", "relative_intensity": null, "raman_active": false, "kinetic_energy": "O 55%, Mn 38%"}, {"frequency_cm-1": 320, "symmetry": "E1 (⊥ c)", "relative_intensity": 100, "raman_active": true, "kinetic_energy": "O 83%, Mn 16%", "motion": "stretches Mn–O"}, {"frequency_cm-1": 331, "symmetry": "E2", "relative_intensity": null, "raman_active": true, "kinetic_energy": "O 66%, Mn 29%", "motion": "stretches Mn–O"}, {"frequency_cm-1": 357, "symmetry": "E2", "relative_intensity": null, "raman_active": true, "kinetic_energy": "O 87%"}, {"frequency_cm-1": 368, "symmetry": "E1 (⊥ c)", "relative_intensity": 8, "raman_active": true, "kinetic_energy": "O 96%"}, {"frequency_cm-1": 384, "symmetry": "E2", "relative_intensity": null, "raman_active": true, "kinetic_energy": "O 86%"}, {"frequency_cm-1": 385, "symmetry": "E1 (⊥ c)", "relative_intensity": 0, "raman_active": true, "kinetic_energy": "O 85%"}, {"frequency_cm-1": 397, "symmetry": "E1 (⊥ c)", "relative_intensity": 43, "raman_active": true, "kinetic_energy": "O 85%"}, {"frequency_cm-1": 403, "symmetry": "E2", "relative_intensity": null, "raman_active": true, "kinetic_energy": "O 87%"}, {"frequency_cm-1": 406, "symmetry": "B2", "relative_intensity": null, "raman_active": false, "kinetic_energy": "O 76%, Mn 24%"}, {"frequency_cm-1": 409, "symmetry": "E1 (⊥ c)", "relative_intensity": 0, "raman_active": true, "kinetic_energy": "O 87%"}, {"frequency_cm-1": 418, "symmetry": "E2", "relative_intensity": null, "raman_active": true, "kinetic_energy": "O 96%"}, {"frequency_cm-1": 420, "symmetry": "A1 (∥ c)", "relative_intensity": 1, "raman_active": true, "kinetic_energy": "O 66%, Mn 28%"}, {"frequency_cm-1": 435, "symmetry": "A2", "relative_intensity": null, "raman_active": false, "kinetic_energy": "O 80%, Mn 20%"}, {"frequency_cm-1": 444, "symmetry": "B1", "relative_intensity": null, "raman_active": false, "kinetic_energy": "O 100%"}, {"frequency_cm-1": 449, "symmetry": "B2", "relative_intensity": null, "raman_active": false, "kinetic_energy": "O 81%, Mn 18%"}, {"frequency_cm-1": 456, "symmetry": "A1 (∥ c)", "relative_intensity": 14, "raman_active": true, "kinetic_energy": "O 86%"}, {"frequency_cm-1": 464, "symmetry": "A1 (∥ c)", "relative_intensity": 32, "raman_active": true, "kinetic_energy": "O 86%"}, {"frequency_cm-1": 492, "symmetry": "E2", "relative_intensity": null, "raman_active": true, "kinetic_energy": "O 98%", "motion": "stretches Mn–O"}, {"frequency_cm-1": 504, "symmetry": "E1 (⊥ c)", "relative_intensity": 0, "raman_active": true, "kinetic_energy": "O 98%", "motion": "stretches Mn–O"}, {"frequency_cm-1": 505, "symmetry": "B1", "relative_intensity": null, "raman_active": false, "kinetic_energy": "O 94%"}, {"frequency_cm-1": 507, "symmetry": "B2", "relative_intensity": null, "raman_active": false, "kinetic_energy": "O 99%"}, {"frequency_cm-1": 509, "symmetry": "A2", "relative_intensity": null, "raman_active": false, "kinetic_energy": "O 100%"}, {"frequency_cm-1": 517, "symmetry": "E1 (⊥ c)", "relative_intensity": 0, "raman_active": true, "kinetic_energy": "O 99%", "motion": "stretches Mn–O"}, {"frequency_cm-1": 525, "symmetry": "E2", "relative_intensity": null, "raman_active": true, "kinetic_energy": "O 97%", "motion": "stretches Mn–O"}, {"frequency_cm-1": 547, "symmetry": "A1 (∥ c)", "relative_intensity": 42, "raman_active": true, "kinetic_energy": "O 89%", "motion": "stretches Mn–O"}, {"frequency_cm-1": 590, "symmetry": "E2", "relative_intensity": null, "raman_active": true, "kinetic_energy": "O 84%, Mn 16%", "motion": "stretches Mn–O"}, {"frequency_cm-1": 594, "symmetry": "E1 (⊥ c)", "relative_intensity": 0, "raman_active": true, "kinetic_energy": "O 84%, Mn 16%", "motion": "stretches Mn–O"}, {"frequency_cm-1": 626, "symmetry": "E1 (⊥ c)", "relative_intensity": 0, "raman_active": true, "kinetic_energy": "O 99%", "motion": "stretches Mn–O"}, {"frequency_cm-1": 629, "symmetry": "E2", "relative_intensity": null, "raman_active": true, "kinetic_energy": "O 99%", "motion": "stretches Mn–O"}, {"frequency_cm-1": 655, "symmetry": "B2", "relative_intensity": null, "raman_active": false, "kinetic_energy": "O 95%", "motion": "stretches Mn–O"}, {"frequency_cm-1": 669, "symmetry": "A1 (∥ c)", "relative_intensity": 0, "raman_active": true, "kinetic_energy": "O 100%", "motion": "stretches Mn–O"}, {"frequency_cm-1": 731, "symmetry": "B2", "relative_intensity": null, "raman_active": false, "kinetic_energy": "O 79%, Mn 21%", "motion": "stretches Mn–O"}]}, "structure": {"cell": {"a": 5.912, "c": 11.477}, "sites": [["Mn", "6c", 0.3347, 0, 0], ["In", "2a", 0, 0, 0.228], ["In", "4b", "1/3", "2/3", 0.2634], ["O", "2a", 0, 0, 0.026], ["O", "4b", "1/3", "2/3", 0.4831], ["O", "6c", 0.3097, 0, 0.8348], ["O", "6c", 0.3591, 0, 0.1646]], "relaxed_in": "r²SCAN+U (U = 1.7 eV on Mn)", "starting_structure": "a calculated one from the Materials Project"}, "measured": ["The measured highest Raman-active phonon that isn't an LO mode is 680 cm⁻¹, at 10 K, by Raman spectroscopy, on a single crystal (Meier et al., arXiv:1912.04942, 2019).", "A measured frequency includes anharmonicity, which a harmonic one leaves out, and a mode that the measurement doesn't see can lie higher."], "ground_state": {"method": "r²SCAN+U", "program": "dft", "energy_above_hull_meV_per_atom": 0, "magnetic_order": "ferrimagnetic"}, "notes_on_the_results": {"notes": ["The Born charges, as means over directions and each element's atoms, are 3.63 for Mn, 3.54 for In and −2.39 for O. A line's dipole needn't follow from the mean Born charges, since their principal values run from −3.36 to −1.33 for O.", "The remaining notes are on the crystal's structure and ground state.", "The crystal's relaxation began in space group P-3c1 with 30 atoms in the primitive cell, and didn't keep that symmetry."]}, "run_times": {"this_property": ["r²SCAN+U finite-difference Γ-point phonons with their ground state (30 atoms, 64 k-points, spin-polarised): 35 min on 16 vCPUs (AMD EPYC).", "r²SCAN+U single point with Berry-phase polarisation, 91 runs (30 atoms, 196 k-points, spin-polarised): 87 s to 2.5 min each on 16 vCPUs (AMD EPYC), summing to 3.1 h.", "HSE06 single point (30 atoms, 24 k-points, spin-polarised): 37 min on 16 vCPUs (AMD EPYC).", "HSE06 DFPT permittivity and Born charges with their ground state (30 atoms, 24 k-points, further k-points of its own for the field's response, spin-polarised): 19 min on 32 vCPUs (AMD EPYC).", "Together these used 79 vCPU-hours."]}}